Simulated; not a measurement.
{"formula": "NiF3", "space_group": "P2/m", "property": "band gap", "method": {"name": "HSE06, without phonons or spin–orbit coupling", "program": "dft", "known_error": "In our tests on 44 magnetic insulators of 3d metals, HSE06 missed the measured gap, mostly an edge of absorption, by 0.7 eV on average, and was usually too wide."}, "notes": ["The least direct gap is taken within one spin.", "HSE06's band edges were sought on its k-mesh, at points where the ground state's bands lie at or near their edges, and where its own levels pointed to a narrower gap. So a place that symmetry doesn't fix is usually taken from those bands, and is only rough.", "Excitations within a partly filled d shell can absorb light far below this gap.", "Coordinates of k are in the reciprocal axes of the conventional cell.", "The remaining notes are on the crystal's structure and ground state.", "r²SCAN+U+rVV10 can choose the wrong magnetic order, or give one to a crystal that really has none."], "caution": "The crystal's structure or ground state is in some doubt; see the notes after the results.", "structure": {"cell": {"a": 5.281, "b": 3.059, "c": 6.763, "beta": 104.98}, "sites": [["Ni", "1a", 0, 0, 0], ["Ni", "1e", 0.5, 0.5, 0], ["F", "2m", 0.1318, 0, 0.4983], ["F", "2m", 0.3841, 0, 0.1512], ["F", "2n", 0.1184, 0.5, 0.8528]], "relaxed_in": "r²SCAN+U+rVV10 (U = 2.4 eV on Ni)", "starting_structure": "a calculated one from the Materials Project"}, "values": {"band_gap_eV": 4.95, "gap_type": "indirect", "valence_top_at": "zone-boundary point k = (0, 0, 0.5)", "conduction_bottom_at": "zone-boundary point k = (0.5, 0, 0)", "least_direct_gap_eV": 5.05, "least_direct_gap_at": "near k = (0.39, 0, −0.04)", "sizes_of_the_largest_moments_within_atomic_spheres_μB": {"Ni": 1.76}}, "ground_state": {"method": "r²SCAN+U+rVV10", "program": "dft", "energy_above_hull_meV_per_atom": 202, "band_gap_eV": 3.37, "magnetic_order": "ferromagnetic", "kind_of_order_is_decided_in_this_method": false}, "notes_on_the_results": {"notes": ["Both edges belong to the minority spin.", "The remaining notes are on the crystal's structure and ground state.", "The crystal's relaxation began in space group P-1 with 8 atoms in the primitive cell, and ended within 0.03 Å of the higher symmetry of space group P2/m.", "The crystal lies 202 meV per atom above another structure of this formula, one from the Materials Project in space group R-3.", "The magnetic order is undecided, since the lowest states are too close to rank with confidence."]}, "run_times": {"this_property": ["HSE06 single point with band energies (8 atoms, 48 k-points, bands at 5 k-points, spin-polarised): 24 s on 16 vCPUs (Intel Xeon)."]}}